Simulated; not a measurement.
{"formula": "Ni4Pt", "space_group": "I4/m", "property": "shifts of the vibrations at Γ with pressure", "method": {"name": "harmonic modes at Γ, from force constants by displacements in r²SCAN, in cells with 2% less and more volume, with the shape and atoms relaxed, in the same magnetic order", "program": "The DFT code, with our own scripts for the modes and their slopes", "known_error": "In our only test on a metal, Sb, the slope was nearly twice the measured one, while in 14 insulators without moments, half of 62 measured slopes, all under 10 cm⁻¹ per GPa, were met within 0.4."}, "notes": ["A Grüneisen parameter is −d ln ν/d ln V, and a slope is that times the frequency over the bulk modulus, both at zero pressure and 0 K.", "In our tests, two codes' Grüneisen parameters differed by up to 0.15 for lines above 170 cm⁻¹, and mostly by up to 0.4 for those from 90 to 150, and none under 90 was compared. For a line near 90 cm⁻¹ that pressure softens fast, they were −5.9 and −4.4.", "In our tests on 20 non-magnetic metals in r²SCAN, 1.5 times the k-points along each axis changed the highest line's Grüneisen parameter by 3% or less in 18, and by 10 and 14% in the other two.", "The k-points can move a metal's low modes far: in our tests a denser mesh raised one by half in one metal, and made a large imaginary one real in another.", "The values leave out spin–orbit coupling.", "The remaining notes are on the crystal's structure and ground state.", "r²SCAN can give a metal moments that are too large, or that the real one lacks, and can choose the wrong order."], "caution": "Some of these results are doubtful; see the notes after them.", "values": {"highest_mode_slope_cm-1_per_GPa": 2.8, "highest_mode_gruneisen_parameter": 2.44, "least_gruneisen_parameter_of_modes_from_50_cm-1": null, "modes": [{"frequency_cm-1": 147, "symmetry": "Au", "allowed_in": "infrared", "gruneisen_parameter": null, "slope_cm-1_per_GPa": null, "kinetic_energy_and_motion": "Pt 55%, Ni 45%"}, {"frequency_cm-1": 161, "symmetry": "Eu", "allowed_in": "infrared", "gruneisen_parameter": 1.8, "slope_cm-1_per_GPa": 1.3, "kinetic_energy_and_motion": "Ni 61%, Pt 39%"}, {"frequency_cm-1": 191, "symmetry": "Ag", "allowed_in": "Raman", "gruneisen_parameter": 1.99, "slope_cm-1_per_GPa": 1.7, "kinetic_energy_and_motion": "Ni 100%"}, {"frequency_cm-1": 214, "symmetry": "Bg", "allowed_in": "Raman", "gruneisen_parameter": 2.3, "slope_cm-1_per_GPa": 2.2, "kinetic_energy_and_motion": "Ni 100%"}, {"frequency_cm-1": 218, "symmetry": "Eg", "allowed_in": "Raman", "gruneisen_parameter": 2.33, "slope_cm-1_per_GPa": 2.3, "kinetic_energy_and_motion": "Ni 100%"}, {"frequency_cm-1": 223, "symmetry": "Bu", "allowed_in": "neither Raman nor infrared", "gruneisen_parameter": 2.64, "slope_cm-1_per_GPa": 2.6, "kinetic_energy_and_motion": "Ni 100%"}, {"frequency_cm-1": 242, "symmetry": "Bg", "allowed_in": "Raman", "gruneisen_parameter": 2.16, "slope_cm-1_per_GPa": 2.3, "kinetic_energy_and_motion": "Ni 100%"}, {"frequency_cm-1": 244, "symmetry": "Eu", "allowed_in": "infrared", "gruneisen_parameter": 2.41, "slope_cm-1_per_GPa": 2.6, "kinetic_energy_and_motion": "Ni 84%, Pt 16%"}, {"frequency_cm-1": 255, "symmetry": "Ag", "allowed_in": "Raman", "gruneisen_parameter": 2.44, "slope_cm-1_per_GPa": 2.8, "kinetic_energy_and_motion": "Ni 100%"}], "bulk_modulus_GPa": 224, "percent_change_of_axes_for_1_percent_of_volume": {"a": 0.33, "c": 0.33}}, "structure": {"cell": {"a": 5.677, "c": 3.602}, "sites": [["Ni", "8h", 0.1949, 0.404, 0], ["Pt", "2a", 0, 0, 0]], "relaxed_in": "r²SCAN", "starting_structure": "a calculated one from the Alexandria database"}, "ground_state": {"method": "r²SCAN", "program": "dft", "energy_above_hull_meV_per_atom": 5, "magnetic_order": "ferromagnetic"}, "notes_on_the_results": {"notes": ["In frozen waves, with the same functional and other k-points, the mode nearest to the one at 147 cm⁻¹ lies at 158, so that frequency is doubtful.", "The line at 147 cm⁻¹ moves too unevenly on the two sides to have a single slope. Squeezing and stretching give Grüneisen parameters of 7.54 and 13.79. Any other figure for such a line is the mean of the two sides', and counts as no value.", "If it's really a metal, free electrons largely hide the infrared lines.", "In at least one of the cells the forces are far from proportional to the displacements, so these figures are rough.", "A separate calculation of its harmonic spectrum, by frozen waves, found no imaginary mode at its own wavevectors."]}, "run_times": {"this_property": ["r²SCAN relaxation in a fixed cell, 7 runs (5 atoms, 1,440 k-points, spin-polarised): from 11 s (1 step) to 22 s (2 steps) on 16 vCPUs (AMD EPYC), summing to 1.8 min.", "r²SCAN finite-difference Γ-point phonons with their ground state, 3 runs (5 atoms, 1,440 k-points, spin-polarised): 6.8 to 18 min each on 16 vCPUs (AMD EPYC), summing to 37 min.", "Together these used 10 vCPU-hours."]}}